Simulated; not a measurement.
{"formula": "Li4Co2OF7", "space_group": "Pc", "property": "Bader charges", "method": {"name": "r²SCAN+U (U = 2.3 eV on Co), with Bader's analysis of the density", "program": "our DFT code", "known_error": "In our tests on over 100 crystals, our DFT code's and VASP's mean charges of an element differed by 0.01 e in the median, and by about 0.3 e at most, in perchlorates, where our DFT code's match a calculation with all the electrons."}, "notes": ["Sites are numbered by element in the order of the structure's list, and are given only where an element's atoms differ by 0.05 e or more.", "A Bader charge is not an oxidation state: in a salt it's usually smaller, and in an alloy it also counts how the atoms share the space.", "Our own script averages the atoms' charges, and gives any maximum of the density on a bond between two like atoms of a non-metal or metalloid to those atoms.", "The remaining notes are on the crystal's structure and ground state.", "In our tests on five chlorides and bromides, the gap in r²SCAN with a U was up to 1.5 eV too narrow. We have tested no fluoride, whose gap may be several eV too narrow.", "r²SCAN+U can choose the wrong magnetic order, or give one to a crystal that really has none."], "caution": "The crystal's structure or ground state is in some doubt; see the notes after the results.", "structure": {"cell": {"a": 5.784, "b": 5.969, "c": 10.075, "beta": 124.49}, "sites": [["Li", "2a", 0, 0.247, 0], ["Li", "2a", 0.1232, 0.2508, 0.3897], ["Li", "2a", 0.25, 0.2508, 0.7682], ["Li", "2a", 0.6215, 0.249, 0.3838], ["Co", "2a", 0.633, 0.4964, 0.6339], ["Co", "2a", 0.6491, 0.0201, 0.6355], ["O", "2a", 0.8433, 0.24, 0.6327], ["F", "2a", 0.3717, 0.2421, 0.6296], ["F", "2a", 0.3751, 0.4827, 0.393], ["F", "2a", 0.3794, 0.0108, 0.3969], ["F", "2a", 0.4085, 0.2337, 0.1359], ["F", "2a", 0.8569, 0.0181, 0.3726], ["F", "2a", 0.8592, 0.4845, 0.3751], ["F", "2a", 0.8731, 0.2434, 0.1396]], "relaxed_in": "r²SCAN+U (U = 2.3 eV on Co)", "starting_structure": "a calculated one from the Materials Project"}, "values": {"mean_charges_e": {"Li": 0.92, "Co": 1.64, "O": -1.12, "F": -0.83}, "charges_of_unlike_sites_e": {"Co1": 1.51, "Co2": 1.78}, "mean_basin_volumes_Å3": {"Li": 3.0, "Co": 8.3, "O": 14.7, "F": 14.3}}, "ground_state": {"method": "r²SCAN+U", "program": "our DFT code", "energy_above_hull_meV_per_atom": 63, "magnetic_order": "ferrimagnetic", "kind_of_order_is_decided_in_this_method": false}, "notes_on_the_results": {"notes": ["The remaining notes are on the crystal's structure and ground state.", "The magnetic order is undecided, since the lowest states are too close to rank with confidence."]}, "run_times": {"this_property": ["Our DFT code, r²SCAN+U single point with Bader charges (28 atoms, 150 k-points, spin-polarised): 97 s on 16 vCPUs (AMD EPYC)."]}}